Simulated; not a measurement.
{"formula": "Y2CBi", "space_group": "P6_3/mmc", "property": "relaxed structure and formation energy", "method": {"name": "r²SCAN", "program": "our DFT code", "known_error": "On compounds other than oxides and halides in our tests, it missed measured formation enthalpies by 0.06 eV per atom and volumes by 1.6% on average. Its competing phases and elements may have used any of our builds. Put on one zero, their energies agreed within 0.13 meV per atom in nine of ten, but about one magnetic run in fifty ended in another state."}, "notes": ["A learned potential took the relaxation's first steps, and DFT finished it. No distortion of lower symmetry was looked for, except any that an order of spins or orbitals brings, so the crystal may be unstable against one.", "The values with spin–orbit coupling rest on a further run, with no atom moved. All the others leave it out. In our tests on six compounds, our DFT code and VASP differed by 0.01 eV per atom on average in the coupling's effect on the formation energy.", "The hull is built from a list of measured and predicted phases of these elements, in the same method. Most of those were relaxed by a learned potential and then loosely by DFT, which in a few left the potential's cell as it was.", "In our tests the cohesive energies of 22 transition metals missed by 0.4 eV per atom on average, and a compound carries its elements' errors in proportion.", "Without spin–orbit coupling, which lowers free atoms of Tl, Pb, Bi and Po, the cohesive energy is too high.", "The states at the Fermi level are averaged over about 0.1 eV.", "The formation energy is relative to hcp Y (ferromagnetic in r²SCAN, unlike the real metal; the moments lower that metal by about 40 meV per Y atom), graphite and rhombohedral Bi.", "Our list of phases has no other structure of this formula, so none was compared."], "structure": {"cell": {"a": 3.691, "c": 15.451}, "sites": [["Y", "4f", "1/3", "2/3", 0.5852], ["C", "2a", 0, 0, 0], ["Bi", "2c", "1/3", "2/3", 0.25]], "relaxed_in": "r²SCAN", "before_relaxation": {"source": "a calculated one from the Open Quantum Materials Database", "space_group": "P6_3/mmc", "cell": {"a": 3.678, "c": 15.629}, "sites": [["Y", "4f", "1/3", "2/3", 0.5844], ["C", "2a", 0, 0, 0], ["Bi", "2c", "1/3", "2/3", 0.25]]}}, "values": {"formation_energy_eV_per_atom": -0.735, "energy_above_hull_meV_per_atom": 58, "cohesive_energy_eV_per_atom": 5.27, "band_gap_eV": 0.0, "states_at_fermi_level_per_eV_per_atom": 0.27, "unenhanced_sommerfeld_coefficient_mJ_per_K2_per_mol_of_atoms": 0.64, "density_g_per_cm3": 7.26, "volume_Å3_per_atom": 22.79, "magnetic_order": "none", "formation_energy_with_spin_orbit_eV_per_atom": -0.725, "band_gap_with_spin_orbit_eV": 0.0, "states_at_fermi_level_with_spin_orbit_per_eV_per_atom": 0.29, "dimensions_of_bonding": 3, "is_polar": false, "nearest_neighbours_Å": {"Y–C": 2.5, "Y–Bi": 3.32}, "neighbours": {"Y": "3 C at 2.50 Å, 3 Bi at 3.32 Å and 9 Y (3 at 3.39 and 6 at 3.69 Å)", "C": "6 Y at 2.50 Å [CY₆ octahedron, angles 85 to 95°]", "Bi": "6 Y at 3.32 Å and 6 Bi at 3.69 Å [anticuboctahedron]"}, "lowest_mixture_of_other_formulas": [{"formula": "YBi", "space_group": "Fm-3m", "share_of_atoms": 0.5, "formation_energy_eV_per_atom": -1.128, "structure_is_from": "the Materials Project"}, {"formula": "Y3C4", "space_group": "P4/mnc", "share_of_atoms": 0.35, "formation_energy_eV_per_atom": -0.475, "structure_is_from": "the Materials Project"}, {"formula": "Y2C", "space_group": "R-3m", "share_of_atoms": 0.15, "formation_energy_eV_per_atom": -0.418, "structure_is_from": "the Materials Project"}], "energy_above_that_mixture_meV_per_atom": 58}, "notes_on_the_results": {"notes": ["Through its 3 C, Y shares edges with 3 Y, and corners with 9 Y (Y–C–Y 95 to 180°). That count leaves out Bi.", "No lower state came from starting with parallel spins."]}, "run_times": {"relaxation_and_ground_state": ["The learned potential PET-MAD, first guess at the structure, which DFT may not use (8 atoms): 13 s on 4 vCPUs (AMD EPYC).", "Our DFT code, r²SCAN single point, 5 runs (8 atoms): from 8 s (300 k-points, light settings) to 18 s (676 k-points) on 4 vCPUs (Intel Xeon), summing to 70 s.", "Our DFT code, r²SCAN relaxation (8 atoms, 300 k-points, 5 steps): 18 s on 4 vCPUs (Intel Xeon).", "Our DFT code, r²SCAN relaxation (8 atoms, 676 k-points, 5 steps): 9 s on 16 vCPUs (Intel Xeon).", "Our DFT code, r²SCAN single point with band energies (8 atoms, 363 k-points, bands at 125 k-points): 12 s on 4 vCPUs (Intel Xeon).", "Our DFT code, r²SCAN single point with density of states (8 atoms, 128 k-points, 1,024-point k-mesh for the density of states): 18 s on 4 vCPUs (Intel Xeon).", "Our DFT code, r²SCAN+SOC single point with density of states (8 atoms, 128 k-points, 1,024-point k-mesh for the density of states): 13 s on 16 vCPUs (Intel Xeon).", "Together these used 15 vCPU-minutes."]}}